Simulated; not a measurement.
{"step": "SiH2I2* → SiHI2* + H*", "covered_by": "I*, 5 in the cell, or 5.1 a nm²", "face": "CsCl-type RuSi(110)", "about": "Part of a network of reactions for the thermal atomic layer deposition of RuSi on itself. The slab was cut from the crystal at rev-vdW-DF2's lattice (a = 2.931 Å), and is 6.3 Å thick, with its lowest 50% of atoms held and Ru and Si outermost. In rev-vdW-DF2 it had the lowest surface energy of 8 endings of 5 low-index faces that aren't polar, each in its smallest cell, at chemical potentials midway between those of the film's equilibria with its two neighbouring solids. In rev-vdW-DF2's tests of this slab with Cl, CO and an adatom, a finer k-mesh than the energies' moved an energy of adsorption by up to 0.03 eV (1.5%), a wider cell (where the site was the same) by 0.02 eV (1.1%), and more held layers by 0.04 eV (2.2%), where the percentages are of those energies' mean size. The film is taken to be this form of the crystal, though it may grow in another, or be amorphous.", "method": "Plane-wave PAW DFT in our DFT code. rev-vdW-DF2 made the structures and vibrations, from starts that learned potentials proposed, and r²SCAN+rVV10, optB88-vdW and RPBE are single points on those structures. optB88-vdW is close kin to rev-vdW-DF2, so their agreement shows little. RPBE has no dispersion, so it binds large fragments too weakly, to the slab and to each other. A star marks what is adsorbed. Energies are electronic, with no zero-point energy unless they say so. PET-MAD ran with D3 dispersion. The slab is Ru32Si32, with its lowest 32 atoms held, in a cell of 0.97 nm² by 22.5 Å, with a dipole correction. Its k-mesh is 2×2 shifted for structures and 3×3 for energies, which are extrapolated from a Gaussian smearing of 0.2 eV. Each energy had a search for lower electronic states. rev-vdW-DF2's also tested for a magnet, and the other methods have spin only where it found one. In a bond or a structure the slab's atoms are marked (s) and the layer's (l), and z is from the slab's highest atom under the layer alone. Atoms count as bonded within 1.22 times the sum of their covalent radii plus 0.1 Å, and hollows of different stacking aren't told apart. Wavenumbers are with the slab held still, so by the reduced mass the stretch of a bond to one of its atoms is too low, by up to about half where that atom is much the lighter. The layer is held still too, so the stretch of a heavy atom's bond to one of its light atoms can be several times too low. The layer's copies are spectators, and whatever the equation names is added to them. Every structure has that same count, which stay whole on the slab but are arranged anew, and its energy is taken against the layer alone, as its own search arranged it, which needn't be the lowest way. What is added can squeeze the spectators into the rest of a small cell, which can cost more than on a wide face at this coverage. Only a metal atom that is added, bare or in a complex, may bond to spectators, and not if one of its ligands is their like. Any other bond to one counts as another species, and so as another step. Whether such a layer would form, or last at a process's temperature, isn't tested here. Each reactant and product is at its lowest found, in a cell of its own with the whole layer. But SiH2I2* was sought by landing the free molecule, so a lower form may lie behind a barrier. A path may pass through such a form, and the values still count from the given one.", "the_layer_alone_in_rev-vdW-DF2": {"copies_by_their_bonds": {"I to 2 Ru and 1 Si": 3, "I to 1 Ru": 1, "I to 1 Ru and 1 Si": 1}}, "search": "The learned potential PET-MAD began 18 scans and 40 guesses with the bonds half made, tried tops in 64 further arrangements of the spectators, and refined the lowest. DFT tried 3 of its lowest paths, and a lower one may exist. Moves between sites, of the spectators too, are taken to be faster than the step.", "known_errors": ["Against 15 barriers of small molecules on Ru, Rh, Ir and NiAl, derived from measurements (three are those of functionals that match molecular beams, one of them RPBE), the mean absolute error was 0.41 eV (46% of the mean size) in rev-vdW-DF2, 0.50 (55%) in r²SCAN+rVV10, 0.35 (39%) in optB88-vdW and 0.16 (18%) in RPBE. On average rev-vdW-DF2 put the 7 from the gas 0.56 eV (77%) too low, the 5 splittings on the surface 0.29 eV (31%) too low and the 3 recombinations 0.28 eV (22%) too high. In rev-vdW-DF2, 29 differences between them of over 0.2 eV (0.87 on average) were 58% off, and 86% had the right sign. So rev-vdW-DF2 missed our pass mark (0.2 eV and 25%, with differences under 50% off and 85% right in sign). RPBE met it. Trends between faces are barely tested. No measured case had a halogen, a precursor or a large ligand, or was on Mo or a silicide.", "That check is of clean faces. Among spectators only two values were checked, water's binding among O on Ru and CO's barrier to burning among O on Rh (with 0.44 of a layer, against the measured 0.5), and the mean absolute error was 0.18 eV (20% of the mean size) in rev-vdW-DF2, 0.33 (37%) in r²SCAN+rVV10, 0.18 (21%) in optB88-vdW and 0.27 (30%) in RPBE. These are too few for a pass.", "A lower arrangement may exist. A fragment that is no step's reactant has seldom had such a start.", "Of 161 random states and tops on covered faces, a search twice as long from another seed found one lower by over 0.1 eV for 29 (18%), by 1.12 eV at most, and only a higher one for 25. It found one for 1 of the 2 that had none.", "In 14 random cases with no spin in the narrower cells, VASP's r²SCAN+rVV10 gave the saddles' heights over their two ends within 0.008 eV of this program's on average (1.0% of their mean size), and 0.04 eV at worst."], "outcome": "The top is a saddle that was converged on DFT's forces, with a negative curvature along its mode. DFT relaxations from its two sides gave the structures before and after it. Those could stop at 0.05 eV/Å, so either may be a shelf and no true minimum.", "top_above_the_reactants_eV": {"covered": {"rev-vdW-DF2": 0.55, "r²SCAN+rVV10": 0.6, "optB88-vdW": 0.75, "RPBE": 0.91, "range": "0.36 eV, 51% of their mean size (0.20 eV without RPBE)"}, "clean": {"rev-vdW-DF2": 0.24, "r²SCAN+rVV10": 0.28, "optB88-vdW": 0.27, "RPBE": 0.31}}, "top_above_the_free_molecule_eV": {"covered": {"rev-vdW-DF2": 0.02, "r²SCAN+rVV10": 0.02, "optB88-vdW": 0.14, "RPBE": 1.86, "range": "1.84 eV, 361% of their mean size (0.12 eV without RPBE)", "signs": "too near zero to tell"}, "clean": {"rev-vdW-DF2": -1.64, "r²SCAN+rVV10": -1.81, "optB88-vdW": -1.46, "RPBE": -0.49}}, "top_above_the_products_eV": {"covered": {"rev-vdW-DF2": 0.59, "r²SCAN+rVV10": 0.56, "optB88-vdW": 0.63, "RPBE": 0.63, "range": "0.07 eV, 12% of their mean size (0.07 eV without RPBE)"}, "clean": {"rev-vdW-DF2": 0.75, "r²SCAN+rVV10": 0.71, "optB88-vdW": 0.81, "RPBE": 0.53}}, "reaction_energy_eV": {"covered": {"rev-vdW-DF2": -0.04, "r²SCAN+rVV10": 0.04, "optB88-vdW": 0.12, "RPBE": 0.28, "range": "0.32 eV, 267% of their mean size (0.16 eV without RPBE)", "signs": "differ"}, "clean": {"rev-vdW-DF2": -0.5, "r²SCAN+rVV10": -0.43, "optB88-vdW": -0.54, "RPBE": -0.22}}, "rise_of_the_top_from_the_clean_face_eV": {"rev-vdW-DF2": 1.66, "r²SCAN+rVV10": 1.83, "optB88-vdW": 1.6, "RPBE": 2.35, "range": "0.75 eV, 40% of their mean size (0.23 eV without RPBE)", "signs": "agree"}, "entrance": "PET-MAD pressed the molecule through the layer onto the slab and lifted it off in several ways, and DFT relaxed only the highest point of the lowest one or two, with the height of its centre held and springs that keep its bonds from stretching far, which can raise it. A point whose layer then moved by over 0.8 Å is passed over, so the easiest way in may be lower. It lay 2.5 Å from the slab, and at -0.27 eV against the free molecule in rev-vdW-DF2. So no clear barrier over the gas was seen, but the potential may hide one further in. In rev-vdW-DF2 it takes 0.7 eV/Å to hold it there, so it's on a steep slope, and the top lies elsewhere.", "rates": {"about": "By transition-state theory, at kT/h over the highest in free energy of the top and the two sides, with no tunnelling, diffusion or count of equivalent paths. Where two fragments meet, a constant is per site, and is to be multiplied by both coverages. The adsorbate's atoms vibrate harmonically on a rigid slab, with imaginary modes and those under 50 cm⁻¹ raised to that, which understates the entropy of what is loosely bound. They leave out the layer's own vibrations and the entropy of its arrangements.", "°C": [200, 300, 400], "forward": {"rev-vdW-DF2_zero_point_change_to_the_top_eV": -0.08, "rev-vdW-DF2_prefactor_over_the_top_at_300_°C_per_s": "4.9e+12", "log10_rate_constant_per_s": {"rev-vdW-DF2": [7.6, 8.5, 9.2], "r²SCAN+rVV10": [7.1, 8.1, 8.8], "optB88-vdW": [5.5, 6.8, 7.7], "RPBE": [3.8, 5.4, 6.5], "range": [3.8, 3.1, 2.7], "range_without_RPBE": [2.1, 1.7, 1.5]}}, "backward": {"rev-vdW-DF2_zero_point_change_to_the_top_eV": -0.02, "rev-vdW-DF2_prefactor_over_the_top_at_300_°C_per_s": "6.2e+12", "log10_rate_constant_per_s": {"rev-vdW-DF2": [6.7, 7.7, 8.5], "r²SCAN+rVV10": [7.0, 8.0, 8.7], "optB88-vdW": [6.2, 7.4, 8.2], "RPBE": [6.3, 7.4, 8.2], "range": [0.8, 0.6, 0.5], "range_without_RPBE": [0.8, 0.6, 0.5]}}, "from_the_gas": {"about": "Of an ideal gas that is trapped at every collision, and then either leaves or takes this step, on 15 sites a nm². It assumes a free way to where the path begins, which may be a ready hole in the layer, so the real chance may be orders of magnitude lower.", "collisions_per_site_and_s_at_10_Pa": [4800.0, 4400.0, 4000.0], "log10_chance_per_collision_if_the_way_in_is_free": {"rev-vdW-DF2": [-4.7, -4.6, -4.5], "r²SCAN+rVV10": [-4.7, -4.6, -4.5], "optB88-vdW": [-6.0, -5.7, -5.4], "RPBE": [-24.3, -20.8, -18.3], "range": [19.6, 16.2, 13.8], "range_without_RPBE": [1.3, 1.1, 0.9]}}}, "in_rev-vdW-DF2": {"apart": {"SiH2I2*": "I to 1 Ru", "H*": "H to 1 Ru", "SiHI2*": "Si to 2 Ru; H to 1 Ru"}, "along_the_path": {"before": {"eV_against_the_top_on_the_structures_mesh": -0.44, "parting_Si2–H3_Å": 1.73, "bonded": "Si to 2 Ru and 1 Si; H to 1 Ru (×2)"}, "top": {"eV_against_the_top_on_the_structures_mesh": 0.0, "parting_Si2–H3_Å": 3.43, "bonded": "Si to 2 Ru and 1 Si; H to 1 Ru and 1 Si; H to 1 Ru"}, "after": {"eV_against_the_top_on_the_structures_mesh": -0.34, "parting_Si2–H3_Å": 4.92, "bonded": "Si to 2 Ru and 1 Si; H to 1 Ru and 1 Si; H to 1 Ru"}}, "at_the_top": {"bonds_to_the_slab_Å": {"Si2–Ru(s)": [2.4, 2.63], "Si2–Si(s)": [2.88], "H3–Si(s)": [1.68], "H3–Ru(s)": [1.74], "H4–Ru(s)": [1.76]}, "own_bonds_Å": {"I1–Si2": 2.49, "Si2–H4": 1.68, "Si2–I5": 2.51}, "bader_charge_e": -0.39, "bader_charges_e": {"I1": -0.4, "Si2": 1.28, "H3": -0.41, "H4": -0.45, "I5": -0.41}, "work_function_eV": {"the_layer_alone": 5.14, "with_it": 5.25}, "wavenumbers_cm-1": "459i 33 47 52 67 71 116 194 323 373 454 1177 1184 1319 1450", "to_the_nearest_spectators_Å": ["H3–I(l) 2.45", "H4–I(l) 2.84", "I5–I(l) 3.51"], "structure_Å": "I1 0.00 0.00 3.45; Si2 -1.40 1.34 1.88; H3 -0.47 4.48 0.85; H4 -2.46 0.06 1.59; I5 -2.83 2.43 3.63; Si(s) 0.22 0.07 -0.13; Ru(s) -0.75 2.34 -0.20; Ru(s) -2.46 0.08 -0.17; Si(s) -1.71 4.89 -0.19; Ru(s) 0.94 4.76 -0.12; I(l) 1.22 3.82 2.51; I(l) -3.84 -2.24 2.53; I(l) -5.43 4.17 2.05"}}, "notes": ["SiH2I2* is bound differently on the clean face (Si to 2 Ru; H to 1 Ru (×2)), so the two faces' values are of unlike states.", "On the clean face, the saddle's mode hardly changes the reacting Si–H distance, so it's mainly another motion, such as a turn, a slide or an approach to the slab.", "In RPBE the reactant lies above the free molecule at this structure, so barriers and rates from that state mean little there."], "doubts": ["Some of these results are doubtful; see the notes after them."], "notes_on_the_results": {"doubts": ["On PET-MAD 80 of 112 starts of SiH2I2* on the clean face broke up, so it may split as it lands. Its state is only the lowest that stayed whole."]}, "run_times": ["a search for a fragment's layers with the learned potential PET-MAD (74 atoms): 927 s on 16 vCPUs (AMD EPYC).", "anneals by molecular dynamics, and relaxations with a learned potential, and not DFT (69 atoms): 64 s on one shared H100.", "relaxations with a learned potential, and not DFT (69 atoms): 2 s on one shared H100.", "rev-vdW-DF2 relaxation of a slab in our DFT code, 4 runs (69 atoms): 42 to 87 s each on 16 vCPUs (AMD EPYC).", "rev-vdW-DF2 single point on a slab in our DFT code, with a search for lower electronic states, 3 runs (69 to 74 atoms): 16 to 209 s each on 16 vCPUs (AMD EPYC).", "a search for a fragment's poses with the learned potential PET-MAD (69 atoms): 579 s on 16 vCPUs (Intel Xeon).", "a search for a step's saddles with the learned potential PET-MAD, 2 runs (69 to 74 atoms): 486 to 697 s each on 16 vCPUs (AMD EPYC).", "a search for a fragment's poses among spectators with the learned potential PET-MAD (74 atoms): 390 s on 16 vCPUs (Intel Xeon).", "rev-vdW-DF2 search for a saddle and its ends in our DFT code, with the learned potential PET-MAD choosing the steps (74 atoms): 4,829 s on 16 vCPUs (Intel Xeon).", "r²SCAN+rVV10 single point on a slab in our DFT code, with a search for lower electronic states, 2 runs (69 to 74 atoms): 209 to 410 s each on 16 vCPUs (Intel Xeon).", "optB88-vdW single point on a slab in our DFT code, with a search for lower electronic states, 2 runs (69 to 74 atoms): 31 to 51 s each on 16 vCPUs (AMD EPYC).", "RPBE single point on a slab in our DFT code, with a search for lower electronic states, 2 runs (69 to 74 atoms): 35 to 37 s each on 16 vCPUs (AMD EPYC, Intel Xeon).", "rev-vdW-DF2 force constants of an adsorbate by finite differences in our DFT code (74 atoms): 311 s on 16 vCPUs (Intel Xeon)."]}